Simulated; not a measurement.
{"formula": "Zn4MnO5", "space_group": "P3m1", "property": "magnetic ground state among collinear orders", "method": {"name": "r²SCAN+U (U = 1.7 eV on Mn)", "program": "dft", "known_error": "On oxides and halides with a U in our tests, it told rightly whether a magnet has a net moment or is an antiferromagnet in 158 of 184, missed measured ordered moments by 0.3 μB on average, and gave an order to 10 of 11 that really have none. Its competing phases and elements may have used one too. Put on one zero, their energies agreed within 0.13 meV per atom in nine of ten, but about one magnetic run in fifty ended in another state."}, "notes": ["The moments are spins alone, and a site's is that within a sphere whose radius is about 0.4 of its atom's shortest bond.", "A label such as Mn1 counts that element's sites, in the structure's order.", "In our tests on oxides of divalent Mn or Ni, the gap in r²SCAN with a U was mostly too narrow, by up to 1.8 eV."], "caution": "Some of these results are doubtful; see the notes after them.", "values": {"magnetic_order": "antiferromagnetic", "kind_of_order_is_decided_in_this_method": true, "net_moment_μB_per_formula_unit": 0.0, "site_moments_μB": {"Mn1": [3.96, -3.96], "Mn2": [3.96, -3.96], "O4": [0.04, -0.04], "O5": [0.04, -0.04], "O9": [0.04, -0.04], "O10": [0.03, -0.03]}, "list_of_orders": [{"order": "the ground state's order (spins opposed in 2/3 of the Mn1–Mn1 pairs at 3.26 Å, none of the Mn1–Mn2 pairs at 5.42 Å, 1/3 of the Mn1–Mn1 pairs at 5.65 Å and none of the Mn1–Mn2 pairs at 20.94 Å)", "energy_meV_per_magnetic_atom": -119}, {"order": "spins opposed in 2/3 of the Mn1–Mn1 pairs at 3.26 Å, none of the Mn1–Mn2 pairs at 5.42 Å, 2/3 of the Mn1–Mn1 pairs at 5.65 Å and all of the Mn1–Mn2 pairs at 20.94 Å", "energy_meV_per_magnetic_atom": -119}, {"order": "spins opposed in 2/3 of the Mn1–Mn1 pairs at 3.26 Å, none of the Mn1–Mn2 pairs at 5.42 Å, 2/3 of the Mn1–Mn1 pairs at 5.65 Å and none of the Mn1–Mn2 pairs at 20.94 Å", "energy_meV_per_magnetic_atom": -118}, {"order": "parallel spins", "energy_meV_per_magnetic_atom": 0}]}, "structure": {"cell": {"a": 3.252, "c": 26.411}, "sites": [["Zn", "1a", 0, 0, 0], ["Zn", "1a", 0, 0, 0.1965], ["Zn", "1a", 0, 0, 0.3929], ["Zn", "1a", 0, 0, 0.5893], ["Zn", "1a", 0, 0, 0.7946], ["Zn", "1b", "1/3", "2/3", 0.0982], ["Zn", "1b", "1/3", "2/3", 0.2947], ["Zn", "1b", "1/3", "2/3", 0.4912], ["Mn", "1b", "1/3", "2/3", 0.6917], ["Mn", "1b", "1/3", "2/3", 0.897], ["O", "1a", 0, 0, 0.1216], ["O", "1a", 0, 0, 0.3181], ["O", "1a", 0, 0, 0.5145], ["O", "1a", 0, 0, 0.7201], ["O", "1a", 0, 0, 0.9254], ["O", "1b", "1/3", "2/3", 0.0234], ["O", "1b", "1/3", "2/3", 0.2199], ["O", "1b", "1/3", "2/3", 0.4163], ["O", "1b", "1/3", "2/3", 0.6131], ["O", "1b", "1/3", "2/3", 0.8184]], "relaxed_in": "r²SCAN+U (U = 1.7 eV on Mn)", "starting_structure": "a calculated one from the Materials Project"}, "ground_state": {"method": "r²SCAN+U", "program": "dft", "energy_above_hull_meV_per_atom": 8}, "notes_on_the_results": {"notes": ["By their coarse meshes of k-points, the list's energies can be several meV off.", "Spins are opposed in 2/3 of the Mn1–Mn1 pairs at 3.25 Å and in 2/3 of the Mn2–Mn2 pairs at 3.25 Å. The spins form (110) layers 1.6 Å apart, two up and two down.", "This is the lowest state found from 11 collinear starts. The list's distances and energies, per Mn, are from rougher runs with fewer k-points, on the structure relaxed from parallel spins. With the two compared states relaxed and with the full k-points, this state lies 127 meV per Mn below parallel spins. The list leaves out further states, from −118 up. In the list, the state at 0 is a metal.", "By our own fit to the orders' energies, the Mn1–Mn1 pairs at 3.26 Å favour opposed spins, yet this order has 1/3 of them parallel. So a non-collinear order, which this search leaves out, may be lower on the undistorted crystal, although this order's distortion can make up for that.", "In its magnetic order, a distortion shifts atoms by up to 0.05 Å, which is averaged out in the structure that is given."]}}